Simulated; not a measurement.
{"formula": "Sc3Zr5", "space_group": "Pmm2", "property": "orbital make-up of the electronic states", "method": {"name": "r²SCAN, with Löwdin's projections of the states", "program": "our DFT code", "known_error": "In our tests on 61 crystals, our DFT code and VASP agreed within 0.05 eV on a centre and 1 point on a share nine times in ten, but another choice of orbitals often changes a share by 10 to 60% of itself, and typically moves a centre by 0.1 eV, or by 0.3 for an early metal's d and 0.7 for a metal's p."}, "notes": ["Our DFT code projects the states on free atoms' orbitals, made orthogonal by Löwdin's method, and our own script averages over energy, so counts and shares are approximate.", "A shell's centre is the mean energy of the middle 80% of its filled states, over all its element's atoms, and its marks are the means around their 10% and 90% points. Its count includes its share of the bonds, so a formally empty shell has one too.", "Energies are from the Fermi level, and states are counted down to −17 eV. A shell may have gaps between its marks, so its centre is a mean and needn't be a level. Weight in a distant band can pull a mark far out, and the centre too.", "Densities of states are of both spins, and are converged to about 5%, except beside narrow peaks and in dips. Those at the Fermi level are averaged over about 0.1 eV, so beside a steep edge they take in its tail.", "The rest of the states lies in shells that aren't named, such as most elements' outer s, or in no orbital, as between the atoms. Most metals' empty p shells aren't projected on, so their neighbours' counts and shares take in part of that weight.", "The d shell of Sc is wide enough to take in part of the neighbours' states, so its weight in the filled states and at the Fermi level can be too high.", "The remaining notes are on the crystal's structure and ground state.", "r²SCAN can give a metal moments that are too large, or that the real one lacks, and can choose the wrong order."], "structure": {"cell": {"a": 3.248, "b": 5.171, "c": 11.376}, "sites": [["Sc", "1a", 0, 0, 0], ["Sc", "1b", 0, 0.5, 0.1668], ["Sc", "1c", 0.5, 0, 0.2608], ["Zr", "1a", 0, 0, 0.5047], ["Zr", "1b", 0, 0.5, 0.6681], ["Zr", "1c", 0.5, 0, 0.7517], ["Zr", "1d", 0.5, 0.5, 0.4236], ["Zr", "1d", 0.5, 0.5, 0.914]], "relaxed_in": "r²SCAN", "starting_structure": "a calculated one from the Alexandria database"}, "values": {"filled_shells": {"Sc 3d": {"electrons_per_atom": 1.8, "centre_eV": -0.95, "lower_mark_eV": -2.2, "upper_mark_eV": -0.2}, "Zr 4d": {"electrons_per_atom": 3.1, "centre_eV": -1.34, "lower_mark_eV": -2.6, "upper_mark_eV": -0.3}}, "states_at_the_fermi_level_per_eV_per_atom": 0.8, "mean_states_per_eV_per_atom_in_ranges_from_the_fermi_level": {"−1.5 to 0 eV": 1.21, "−0.3 to 0 eV": 1.02, "0 to 0.3 eV": 0.88, "0 to 1.5 eV": 1.48}, "shares_at_the_fermi_level_percent": {"Zr 4d": 54, "Sc 3d": 35, "the rest": 12}, "states_at_the_fermi_level_per_eV_per_atom_of_its_element": {"Sc 3d": 0.74, "Zr 4d": 0.69}}, "ground_state": {"method": "r²SCAN", "program": "our DFT code", "energy_above_hull_meV_per_atom": 21, "magnetic_order": "antiferromagnetic"}, "notes_on_the_results": {"notes": ["Within 1.5 eV of the Fermi level the density of states, per eV and atom and averaged over about 0.1 eV, is highest (2.08) at +1.30 eV. Within 1.5 eV of the Fermi level it is lowest (0.78) at −1.30 eV."]}, "run_times": {"this_property": ["Our DFT code, r²SCAN single point with density of states, 2 runs (16 atoms, 132 k-points, 840-point k-mesh for the density of states, spin-polarised): 2.2 to 2.7 min each on 16 vCPUs (AMD EPYC)."]}}